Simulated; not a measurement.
{"step": "AlH3Cl* + MoOCl2* → MoHOCl2* + AlH2Cl*", "face": "Mo(110)", "about": "Part of a network of reactions for the thermal atomic layer deposition of Mo on itself. The slab was cut from the crystal at rev-vdW-DF2's lattice (a = 3.149 Å), and is 6.7 Å thick, with its lowest 50% of atoms held. In rev-vdW-DF2's tests of this slab with Cl, CO and an adatom, a finer k-mesh than the energies' moved an energy of adsorption by up to 0.03 eV (1.5%), a wider cell (where the site was the same) by 0.02 eV (0.8%), and more held layers by 0.02 eV (0.9%), where the percentages are of those energies' mean size. ", "method": "Plane-wave PAW DFT in our DFT code. rev-vdW-DF2 made the structures and vibrations, from starts that learned potentials proposed, and r²SCAN+rVV10, optB88-vdW and RPBE are single points on those structures. optB88-vdW is close kin to rev-vdW-DF2, so their agreement shows little, and RPBE has no dispersion, so it binds large fragments too weakly. A star marks what is adsorbed. Each fragment is alone in its cell on a clean face, where a film that grows is crowded and rough. Energies are electronic, with no zero-point energy unless they say so. The slab is Mo64, with its lowest 32 atoms held, in a cell of 1.12 nm² by 25 Å, with a dipole correction. Its k-mesh is 2×2 shifted for structures and 3×3 for energies, which are extrapolated from a Gaussian smearing of 0.2 eV. Each energy had a search for lower electronic states. rev-vdW-DF2's also tested for a magnet, and the other methods have spin only where it found one. Reactants and products are each at their lowest found, and apart, from runs that aren't among those timed here.", "search": "The learned potential PET-MAD began 36 scans and 80 guesses with the bonds half made, and refined the lowest.", "known_errors": ["Against 9 binding energies of H, O and small molecules on Ru, Rh and Ir, derived from measurements, the mean absolute error was 0.33 eV (29% of the mean size) in rev-vdW-DF2, 0.49 (43%) in r²SCAN+rVV10, 0.33 (29%) in optB88-vdW and 0.29 (25%) in RPBE. In rev-vdW-DF2, all of them were too strong. RPBE's error is mostly that of NH₃ and two alkanes, which it binds too weakly or not at all. In rev-vdW-DF2, 7 differences between them of over 0.2 eV (0.61 on average) were 25% off, and 100% had the right sign. So rev-vdW-DF2 missed our pass mark (0.2 eV and 25%, with differences under 50% off and 85% right in sign). Trends between faces are barely tested. No measured case had a halogen, a precursor or a large ligand, or was on Mo or a compound.", "In all 26 whole reactions that were checked against tabulated enthalpies (of metal halides, carbonyls and RuO₄), all four methods put the way from the gaseous precursor to the film too far uphill, by a mean 1.6 to 1.9 eV a molecule (47% to 57% of the mean size). Their spread doesn't show this error, and how it's shared among the steps is unknown.", "A random 162 steps were searched again on PET-MAD alone, about three times as hard and from another seed. In rev-vdW-DF2 its top was over 0.1 eV lower (about 14% of a typical barrier) in 24, and that much higher in 11. Only 10 of the lower ones were converged saddles that lead to the products, and those were at most 0.5 eV lower.", "As a test of the program alone, VASP made r²SCAN+rVV10 single points on the same structures for 1099 steps of smaller fragments without spin. Its barriers differed from our DFT code's by a mean 0.004 eV (0.6% of their mean size), and by at most 0.03."], "outcome": "Its barrier is unknown, which doesn't show that the step is slow. The search with the potential found no path from these reactants to these products.", "reaction_energy_eV": {"rev-vdW-DF2": -0.4, "r²SCAN+rVV10": -0.47, "optB88-vdW": -0.37, "RPBE": -0.23, "range": "0.24 eV, 65% of their mean size (0.10 eV without RPBE)", "signs": "agree"}, "doubts": ["Some of these results are doubtful; see the notes after them."], "notes_on_the_results": {"doubts": ["AlH3Cl* is 0.12 eV higher in rev-vdW-DF2 in the lowest pose found with no bond past the usual limit.", "MoHOCl2* has a pose 0.14 eV lower in rev-vdW-DF2 that counts as broken, though its Mo–Cl distance is only 3.21 Å, so its energy depends on where a bond is taken to end."]}, "run_times": ["a search for a fragment's poses with the learned potential PET-MAD (69 atoms): 248 s on 16 vCPUs (Intel Xeon).", "a search for a step's saddles with the learned potential PET-MAD (73 atoms): 1,077 s on 16 vCPUs (AMD EPYC)."]}